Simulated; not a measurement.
{"formula": "Zr3Rh4Zn", "space_group": "R-3m", "property": "Bader charges", "method": {"name": "r²SCAN, with Bader's analysis of the density", "program": "our DFT code", "known_error": "In our tests on over 100 crystals, our DFT code's and VASP's mean charges of an element differed by 0.01 e in the median, and by about 0.3 e at most, in perchlorates, where our DFT code's match a calculation with all the electrons."}, "notes": ["A Bader charge is not an oxidation state: in a salt it's usually smaller, and in an alloy it also counts how the atoms share the space.", "Our own script averages the atoms' charges, and gives any maximum of the density on a bond between two like atoms of a non-metal or metalloid to those atoms.", "Electrons between the atoms, as in an electride, count as an atom's unless the density has a maximum there."], "structure": {"cell": {"a": 4.549, "c": 22.347}, "sites": [["Zr", "3a", 0, 0, 0], ["Zr", "6c", 0, 0, 0.2423], ["Rh", "6c", 0, 0, 0.1207], ["Rh", "6c", 0, 0, 0.3727], ["Zn", "3b", 0, 0, 0.5]], "relaxed_in": "r²SCAN", "starting_structure": "a calculated one from the Alexandria database"}, "values": {"mean_charges_e": {"Zr": 1.68, "Rh": -1.29, "Zn": 0.14}, "mean_basin_volumes_Å3": {"Zr": 12.8, "Rh": 20.4, "Zn": 13.6}}, "ground_state": {"method": "r²SCAN", "program": "our DFT code", "energy_above_hull_meV_per_atom": 55, "magnetic_order": "none"}, "run_times": {"this_property": ["Our DFT code, r²SCAN single point with Bader charges (8 atoms, 864 k-points): 24 s on 4 vCPUs (AMD EPYC)."]}}